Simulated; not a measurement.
{"material": "amorphous Sc₂O₃ on InP", "family": "amorphous insulators on silicon, germanium and other cubic channels", "design": {"channel": "InP", "host": "Sc", "guest": "Sc", "share": 0.4, "nitrogen": 0}, "what": "one periodic stack of amorphous Sc₂O₃ and InP(001), with two interfaces", "formula": "In48Sc58O99P40", "method": "A stack is periodic, with two abrupt interfaces on InP(001), and has no native oxide, interlayer, hydrogen or fixed charge. Both of the channel's faces end in In. The insulator has just enough extra anions to take the electrons of the faces' cut bonds. The insulator was melted and quenched between the faces by the learned potential PET-MAD, with every mass set to 25 u, under restraints that keep the channel whole, its back bonds free of anions, the anions apart and the film unpolarised. Then r²SCAN relaxed it for up to about eight steps at one k-point, with the channel's inner planes held, and lined up the two sides by the potentials at their atoms. The insulator's edges are medians over 6 cells of the glass alone, which PET-MAD quenched and r²SCAN relaxed. They are from PBE0 with 1/ε∞ of exact exchange, in one snapshot of PET-MAD's zero-point and 300 K vibrations. The channel's edges are HSE06's at r²SCAN's lattice, with the valence edge raised as spin–orbit coupling raises r²SCAN's. The code is our DFT code, but for the channel's lattice and spin–orbit shift and the glass's ε∞, which are VASP's.", "check_against_measurements": {"summary": "This method failed its check, against internal photoemission from one group on 12 channels and photoemission from seven groups on silicon. Between channels, a change in the insulator's conduction edge over the channel's valence edge was 0.68 eV off (root mean square), where 0.5 was allowed and predicting no change gives 0.70. A change of insulator was 0.69 eV off for electrons, against 0.64, and 0.87 for holes, against 0.92. Without silica, both were about twice as far off as predicting no change. Against internal photoemission, the conduction edges of insulators other than silica lay 0.5 eV too low on silicon, on average, and 0.5 eV too high on germanium. Barriers for holes were 0.7 eV too high on average, and Al₂O₃'s and HfO₂'s on silicon 0.9 to 2.3 eV too high. Nine of the alloy channels weren't compared, SiGe among them. The channel's gap, which the barrier for electrons subtracts, is unchecked, as are the density, the permittivity and the bonds.", "properties": {}}, "caveats": ["The potential feels no long-range field, and it sets where the ions near the interface end up, and so the interface's dipole. Melting eight pairs again in r²SCAN moved their mean barriers by up to 0.7 eV, and the standard errors leave that out.", "A stack has a gap if r²SCAN gives it over 0.3 eV at its one k-point. The others are averaged in, and the mean is unsound if they are the majority.", "By our own rule, a cell is partly crystallised if its cations' strongest Bragg peak is over half a perfect crystal's. Glassy ones have 0.15 to 0.4 of it, and some lie between.", "The hybrid's gaps of these glasses can miss those of real films by about 2 eV either way. Silica's is 9.9 eV against a measured 8.9 (Afanas'ev and Stesmans, 2000)."], "this_stack": {"electron_barrier_ev": 2.558, "hole_barrier_ev": 1.89, "r2scan_gap_at_one_k_point_ev": 1.698}, "mean_of_all_stacks": {"electron_barrier_ev": 2.495, "hole_barrier_ev": 1.953, "percent_with_a_gap": 100.0}, "partly_crystallised": false, "strongest_bragg_peak_of_the_cations": 0.224, "mean_atom_of_the_channel_faces": {"bonds_to_insulator_anions": 2.25, "bonds_to_insulator_cations": 0.25, "bonds_along_the_face": 0.0, "share_with_under_four_bonds": 0.0}, "largest_force_left_ev_angstrom": 0.09, "quench_ps": 13.8, "structure_from_learned_potential": {"lattice_angstrom": [[11.81, 0.0, 0.0], [0.0, 11.81, 0.0], [0.0, 0.0, 32.321]], "sites_fractional": [["In", 0.0061, 0.0018, 0.4709], ["In", 0.2076, 0.2409, 0.4623], ["In", 0.0177, 0.5217, 0.4613], ["In", 0.2802, 0.7582, 0.4483], ["In", 0.4813, 0.0188, 0.4733], ["In", 0.8018, 0.267, 0.4594], ["In", 0.5512, 0.5384, 0.4548], ["In", 0.7653, 0.7764, 0.4522], ["P", 0.1215, 0.3842, 0.4121], ["P", 0.3667, 0.135, 0.4181], ["P", 0.1296, 0.8836, 0.4153], ["P", 0.398, 0.6244, 0.4068], ["P", 0.6432, 0.374, 0.4155], ["P", 0.8932, 0.1208, 0.4123], ["P", 0.6161, 0.8941, 0.4154], ["P", 0.8875, 0.6357, 0.4116], ["In", 0.0027, 0.2532, 0.3653], ["In", 0.2551, 0.0071, 0.3675], ["In", 0.0096, 0.7592, 0.3655], ["In", 0.2542, 0.5013, 0.3659], ["In", 0.5011, 0.252, 0.3693], ["In", 0.7519, 0.0054, 0.368], ["In", 0.5137, 0.7642, 0.3644], ["In", 0.7576, 0.5053, 0.3664], ["P", 0.125, 0.125, 0.3197], ["P", 0.375, 0.375, 0.3197], ["P", 0.125, 0.625, 0.3197], ["P", 0.375, 0.875, 0.3197], ["P", 0.625, 0.125, 0.3197], ["P", 0.875, 0.375, 0.3197], ["P", 0.625, 0.625, 0.3197], ["P", 0.875, 0.875, 0.3197], ["In", 0.0, 0.0, 0.274], ["In", 0.25, 0.25, 0.274], ["In", 0.0, 0.5, 0.274], ["In", 0.25, 0.75, 0.274], ["In", 0.5, 0.0, 0.274], ["In", 0.75, 0.25, 0.274], ["In", 0.5, 0.5, 0.274], ["In", 0.75, 0.75, 0.274], ["P", 0.125, 0.375, 0.2284], ["P", 0.375, 0.125, 0.2284], ["P", 0.125, 0.875, 0.2284], ["P", 0.375, 0.625, 0.2284], ["P", 0.625, 0.375, 0.2284], ["P", 0.875, 0.125, 0.2284], ["P", 0.625, 0.875, 0.2284], ["P", 0.875, 0.625, 0.2284], ["In", 0.0, 0.25, 0.1827], ["In", 0.25, 0.0, 0.1827], ["In", 0.0, 0.75, 0.1827], ["In", 0.25, 0.5, 0.1827], ["In", 0.5, 0.25, 0.1827], ["In", 0.75, 0.0, 0.1827], ["In", 0.5, 0.75, 0.1827], ["In", 0.75, 0.5, 0.1827], ["P", 0.125, 0.125, 0.137], ["P", 0.375, 0.375, 0.137], ["P", 0.125, 0.625, 0.137], ["P", 0.375, 0.875, 0.137], ["P", 0.625, 0.125, 0.137], ["P", 0.875, 0.375, 0.137], ["P", 0.625, 0.625, 0.137], ["P", 0.875, 0.875, 0.137], ["In", 0.9962, 0.0055, 0.0918], ["In", 0.2481, 0.2554, 0.0871], ["In", 0.0008, 0.4946, 0.088], ["In", 0.251, 0.7517, 0.0915], ["In", 0.4953, 0.0065, 0.0908], ["In", 0.7491, 0.2551, 0.0892], ["In", 0.4971, 0.5001, 0.09], ["In", 0.7534, 0.7471, 0.0937], ["P", 0.1192, 0.3722, 0.0353], ["P", 0.3898, 0.1412, 0.0414], ["P", 0.1291, 0.8863, 0.0453], ["P", 0.3698, 0.6258, 0.0432], ["P", 0.627, 0.3856, 0.0398], ["P", 0.8767, 0.1281, 0.0427], ["P", 0.6286, 0.8739, 0.0506], ["P", 0.8634, 0.6196, 0.0461], ["In", 0.9983, 0.2249, 0.9851], ["In", 0.2403, 0.0298, 0.0026], ["In", 0.0013, 0.7492, 0.0099], ["In", 0.2335, 0.5231, 0.992], ["In", 0.5379, 0.256, 0.9852], ["In", 0.7466, 0.9934, 0.0033], ["In", 0.516, 0.7396, 0.0047], ["In", 0.7197, 0.5319, 0.9893], ["O", 0.8129, 0.8718, 0.7836], ["Sc", 0.7469, 0.9812, 0.5281], ["O", 0.1822, 0.3693, 0.666], ["O", 0.9867, 0.1126, 0.5832], ["Sc", 0.5074, 0.3719, 0.7257], ["Sc", 0.8921, 0.8512, 0.899], ["O", 0.454, 0.5709, 0.5082], ["O", 0.6068, 0.8694, 0.537], ["O", 0.0898, 0.6176, 0.9774], ["Sc", 0.0741, 0.0772, 0.7087], ["O", 0.3221, 0.9948, 0.9462], ["Sc", 0.7996, 0.4134, 0.7181], ["O", 0.3719, 0.4624, 0.5762], ["O", 0.5235, 0.652, 0.5831], ["O", 0.2338, 0.0893, 0.6709], ["Sc", 0.4429, 0.653, 0.7225], ["O", 0.8693, 0.2367, 0.9375], ["Sc", 0.0086, 0.9006, 0.7829], ["Sc", 0.6701, 0.2184, 0.5448], ["Sc", 0.7494, 0.7328, 0.755], ["O", 0.0745, 0.1609, 0.4964], ["Sc", 0.2576, 0.4801, 0.7051], ["O", 0.1467, 0.1274, 0.8746], ["O", 0.56, 0.9032, 0.8101], ["Sc", 0.5651, 0.949, 0.5913], ["O", 0.9936, 0.6889, 0.8852], ["Sc", 0.432, 0.9071, 0.8512], ["O", 0.3813, 0.8623, 0.4895], ["O", 0.7406, 0.0928, 0.7897], ["O", 0.8121, 0.2812, 0.5844], ["Sc", 0.8029, 0.2441, 0.8136], ["Sc", 0.0106, 0.3611, 0.6578], ["Sc", 0.3616, 0.2442, 0.546], ["O", 0.5916, 0.9972, 0.7224], ["O", 0.5804, 0.742, 0.7468], ["O", 0.7019, 0.6374, 0.8076], ["Sc", 0.092, 0.6575, 0.8383], ["Sc", 0.8949, 0.6076, 0.6763], ["O", 0.2813, 0.7252, 0.5456], ["O", 0.2404, 0.5699, 0.8452], ["O", 0.8369, 0.4946, 0.9428], ["O", 0.5665, 0.9544, 0.8903], ["O", 0.6677, 0.083, 0.5846], ["O", 0.7434, 0.8143, 0.8773], ["Sc", 0.5738, 0.8423, 0.6869], ["Sc", 0.2467, 0.7994, 0.7523], ["O", 0.1386, 0.2073, 0.7402], ["O", 0.7429, 0.5341, 0.6687], ["O", 0.6889, 0.6312, 0.4813], ["Sc", 0.5226, 0.3032, 0.8903], ["O", 0.6297, 0.1041, 0.9679], ["Sc", 0.0894, 0.826, 0.673], ["O", 0.4439, 0.5748, 0.7811], ["O", 0.065, 0.3187, 0.5941], ["O", 0.1574, 0.5485, 0.5655], ["O", 0.6745, 0.4019, 0.5196], ["O", 0.8467, 0.7177, 0.6298], ["O", 0.2773, 0.3544, 0.5069], ["Sc", 0.2447, 0.1205, 0.8162], ["Sc", 0.8217, 0.5115, 0.8057], ["O", 0.9866, 0.9347, 0.6457], ["O", 0.5176, 0.2857, 0.5565], ["Sc", 0.0172, 0.9403, 0.5812], ["O", 0.8343, 0.0416, 0.8683], ["Sc", 0.8569, 0.1631, 0.6307], ["Sc", 0.0079, 0.0706, 0.8498], ["O", 0.964, 0.215, 0.821], ["Sc", 0.768, 0.4248, 0.6184], ["O", 0.0288, 0.6916, 0.6989], ["O", 0.4826, 0.2248, 0.6957], ["O", 0.984, 0.5553, 0.811], ["O", 0.1473, 0.1453, 0.9657], ["Sc", 0.4489, 0.548, 0.632], ["O", 0.6112, 0.3746, 0.9367], ["O", 0.1359, 0.9072, 0.7241], ["Sc", 0.4666, 0.7571, 0.5385], ["O", 0.5302, 0.6805, 0.6654], ["O", 0.2134, 0.2945, 0.8157], ["Sc", 0.3005, 0.4379, 0.8035], ["Sc", 0.6675, 0.6593, 0.6218], ["Sc", 0.3082, 0.196, 0.7184], ["O", 0.8478, 0.9252, 0.5779], ["Sc", 0.14, 0.1623, 0.6165], ["O", 0.6503, 0.8383, 0.6276], ["O", 0.3466, 0.3551, 0.7464], ["O", 0.1566, 0.4659, 0.7618], ["O", 0.8258, 0.314, 0.6651], ["Sc", 0.5433, 0.6873, 0.8076], ["O", 0.0104, 0.1818, 0.6622], ["O", 0.9529, 0.6246, 0.5197], ["O", 0.1104, 0.0271, 0.8006], ["O", 0.8469, 0.5964, 0.7432], ["O", 0.6214, 0.0929, 0.501], ["O", 0.9072, 0.7591, 0.9555], ["O", 0.7548, 0.8374, 0.7017], ["Sc", 0.9625, 0.2423, 0.5439], ["Sc", 0.2869, 0.5258, 0.5228], ["O", 0.9866, 0.8956, 0.847], ["O", 0.4025, 0.8422, 0.717], ["O", 0.434, 0.4951, 0.6925], ["O", 0.4818, 0.7201, 0.8705], ["Sc", 0.7764, 0.9981, 0.7369], ["O", 0.8233, 0.971, 0.9471], ["O", 0.4015, 0.8977, 0.5786], ["O", 0.4339, 0.2031, 0.9307], ["Sc", 0.9334, 0.6277, 0.5845], ["O", 0.3225, 0.5319, 0.9387], ["Sc", 0.4936, 0.0163, 0.9399], ["O", 0.3451, 0.8565, 0.7994], ["Sc", 0.7638, 0.109, 0.9173], ["O", 0.6578, 0.3878, 0.7479], ["Sc", 0.1025, 0.7196, 0.5251], ["O", 0.0618, 0.7517, 0.5876], ["O", 0.8518, 0.9072, 0.4857], ["O", 0.2382, 0.8132, 0.6443], ["O", 0.771, 0.5662, 0.5742], ["O", 0.9054, 0.3975, 0.4914], ["O", 0.7915, 0.3999, 0.8502], ["O", 0.3499, 0.0888, 0.5188], ["O", 0.0973, 0.7436, 0.7835], ["O", 0.2703, 0.6467, 0.7261], ["O", 0.1743, 0.6207, 0.4796], ["O", 0.9777, 0.4649, 0.705], ["Sc", 0.3152, 0.9599, 0.6362], ["Sc", 0.8149, 0.8873, 0.6405], ["Sc", 0.2676, 0.1276, 0.9139], ["Sc", 0.0665, 0.3123, 0.7817], ["O", 0.6243, 0.6585, 0.9619], ["O", 0.7604, 0.0627, 0.6687], ["Sc", 0.3723, 0.5637, 0.884], ["O", 0.3529, 0.0913, 0.7634], ["O", 0.2754, 0.561, 0.6406], ["O", 0.596, 0.4626, 0.6141], ["Sc", 0.4568, 0.9527, 0.7606], ["Sc", 0.9624, 0.612, 0.9361], ["Sc", 0.2763, 0.9458, 0.5381], ["Sc", 0.2162, 0.4127, 0.6045], ["Sc", 0.2213, 0.6836, 0.6027], ["O", 0.4875, 0.9913, 0.6484], ["O", 0.9424, 0.5035, 0.6255], ["Sc", 0.7894, 0.5232, 0.5138], ["O", 0.941, 0.0167, 0.7386], ["O", 0.3575, 0.0599, 0.8601], ["O", 0.8756, 0.3615, 0.7722], ["Sc", 0.586, 0.1051, 0.6753], ["O", 0.2776, 0.2476, 0.5972], ["O", 0.1003, 0.8971, 0.5208], ["O", 0.4264, 0.4169, 0.8582], ["Sc", 0.7219, 0.9533, 0.8304], ["Sc", 0.5397, 0.4602, 0.5545], ["O", 0.5161, 0.8585, 0.9587], ["Sc", 0.6053, 0.7822, 0.9112], ["O", 0.6748, 0.2255, 0.8791], ["Sc", 0.0352, 0.5855, 0.7505], ["Sc", 0.7725, 0.3632, 0.9094], ["O", 0.826, 0.1659, 0.5141], ["O", 0.1954, 0.0053, 0.5913]]}, "structure_after_r2scan": {"lattice_angstrom": [[11.81, 0.0, 0.0], [0.0, 11.81, 0.0], [0.0, 0.0, 32.321]], "sites_fractional": [["In", 0.9927, 0.9883, 0.4713], ["In", 0.194, 0.2257, 0.4625], ["In", 0.0048, 0.5092, 0.4605], ["In", 0.2664, 0.7454, 0.4491], ["In", 0.4658, 0.004, 0.4737], ["In", 0.7914, 0.2575, 0.4594], ["In", 0.5399, 0.5291, 0.4548], ["In", 0.7553, 0.7648, 0.452], ["P", 0.1159, 0.3754, 0.4124], ["P", 0.36, 0.1284, 0.4185], ["P", 0.1232, 0.8782, 0.4158], ["P", 0.3901, 0.6192, 0.4069], ["P", 0.6358, 0.3675, 0.4154], ["P", 0.8865, 0.1135, 0.4124], ["P", 0.6087, 0.887, 0.4158], ["P", 0.8819, 0.6302, 0.4111], ["In", 0.9967, 0.2468, 0.3657], ["In", 0.2503, 0.0016, 0.3678], ["In", 0.0052, 0.755, 0.3657], ["In", 0.2484, 0.4951, 0.3663], ["In", 0.4959, 0.247, 0.3695], ["In", 0.7458, 0.9995, 0.3685], ["In", 0.5078, 0.7585, 0.3648], ["In", 0.7519, 0.4997, 0.3668], ["P", 0.125, 0.125, 0.3197], ["P", 0.375, 0.375, 0.3197], ["P", 0.125, 0.625, 0.3197], ["P", 0.375, 0.875, 0.3197], ["P", 0.625, 0.125, 0.3197], ["P", 0.875, 0.375, 0.3197], ["P", 0.625, 0.625, 0.3197], ["P", 0.875, 0.875, 0.3197], ["In", 0.0, 0.0, 0.274], ["In", 0.25, 0.25, 0.274], ["In", 0.0, 0.5, 0.274], ["In", 0.25, 0.75, 0.274], ["In", 0.5, 0.0, 0.274], ["In", 0.75, 0.25, 0.274], ["In", 0.5, 0.5, 0.274], ["In", 0.75, 0.75, 0.274], ["P", 0.125, 0.375, 0.2284], ["P", 0.375, 0.125, 0.2284], ["P", 0.125, 0.875, 0.2284], ["P", 0.375, 0.625, 0.2284], ["P", 0.625, 0.375, 0.2284], ["P", 0.875, 0.125, 0.2284], ["P", 0.625, 0.875, 0.2284], ["P", 0.875, 0.625, 0.2284], ["In", 0.0, 0.25, 0.1827], ["In", 0.25, 0.0, 0.1827], ["In", 0.0, 0.75, 0.1827], ["In", 0.25, 0.5, 0.1827], ["In", 0.5, 0.25, 0.1827], ["In", 0.75, 0.0, 0.1827], ["In", 0.5, 0.75, 0.1827], ["In", 0.75, 0.5, 0.1827], ["P", 0.125, 0.125, 0.137], ["P", 0.375, 0.375, 0.137], ["P", 0.125, 0.625, 0.137], ["P", 0.375, 0.875, 0.137], ["P", 0.625, 0.125, 0.137], ["P", 0.875, 0.375, 0.137], ["P", 0.625, 0.625, 0.137], ["P", 0.875, 0.875, 0.137], ["In", 0.9967, 0.0036, 0.0916], ["In", 0.2484, 0.2536, 0.087], ["In", 0.0033, 0.4908, 0.0881], ["In", 0.2521, 0.7494, 0.0914], ["In", 0.4954, 0.0057, 0.091], ["In", 0.7494, 0.2537, 0.0889], ["In", 0.4994, 0.4964, 0.0897], ["In", 0.7539, 0.7462, 0.0942], ["P", 0.1152, 0.3639, 0.035], ["P", 0.3886, 0.1383, 0.0407], ["P", 0.1276, 0.8816, 0.0452], ["P", 0.3668, 0.6186, 0.0436], ["P", 0.6244, 0.3774, 0.0388], ["P", 0.8718, 0.1209, 0.0426], ["P", 0.6233, 0.8673, 0.0511], ["P", 0.8647, 0.6168, 0.0474], ["In", 0.9936, 0.2125, 0.9851], ["In", 0.2386, 0.0243, 0.0027], ["In", 0.0021, 0.7432, 0.0094], ["In", 0.2306, 0.5139, 0.993], ["In", 0.5317, 0.2428, 0.9839], ["In", 0.7408, 0.984, 0.0036], ["In", 0.5134, 0.7315, 0.0055], ["In", 0.7236, 0.5281, 0.993], ["O", 0.7935, 0.8502, 0.7861], ["Sc", 0.7283, 0.9601, 0.5296], ["O", 0.1654, 0.3454, 0.6658], ["O", 0.9692, 0.0904, 0.5832], ["Sc", 0.4867, 0.3429, 0.724], ["Sc", 0.8817, 0.8336, 0.8993], ["O", 0.442, 0.5549, 0.5084], ["O", 0.5913, 0.8489, 0.5384], ["O", 0.0886, 0.6098, 0.9779], ["Sc", 0.0542, 0.0517, 0.7085], ["O", 0.3161, 0.9807, 0.9468], ["Sc", 0.7817, 0.3879, 0.719], ["O", 0.3564, 0.4413, 0.5756], ["O", 0.506, 0.6329, 0.5843], ["O", 0.2146, 0.0661, 0.6709], ["Sc", 0.4267, 0.6267, 0.7237], ["O", 0.8633, 0.2213, 0.9379], ["Sc", 0.9933, 0.8768, 0.7835], ["Sc", 0.6558, 0.199, 0.5441], ["Sc", 0.7352, 0.7098, 0.7567], ["O", 0.0607, 0.1466, 0.4968], ["Sc", 0.2405, 0.455, 0.7056], ["O", 0.1352, 0.1, 0.8747], ["O", 0.5425, 0.8722, 0.8104], ["Sc", 0.5502, 0.9269, 0.593], ["O", 0.9819, 0.6669, 0.8861], ["Sc", 0.4168, 0.88, 0.8524], ["O", 0.3671, 0.847, 0.4904], ["O", 0.722, 0.0701, 0.7931], ["O", 0.7942, 0.2596, 0.5853], ["Sc", 0.7852, 0.2234, 0.8167], ["Sc", 0.993, 0.3375, 0.6586], ["Sc", 0.3455, 0.2287, 0.5456], ["O", 0.5746, 0.9722, 0.7251], ["O", 0.5668, 0.7141, 0.7472], ["O", 0.6879, 0.6136, 0.8085], ["Sc", 0.0799, 0.6373, 0.8392], ["Sc", 0.8796, 0.5827, 0.6779], ["O", 0.2684, 0.7055, 0.5466], ["O", 0.2269, 0.5466, 0.8453], ["O", 0.8311, 0.4795, 0.9449], ["O", 0.5588, 0.9339, 0.8881], ["O", 0.6536, 0.0591, 0.5828], ["O", 0.7323, 0.7917, 0.8784], ["Sc", 0.5594, 0.8158, 0.6891], ["Sc", 0.231, 0.7755, 0.7528], ["O", 0.1168, 0.1849, 0.7394], ["O", 0.727, 0.5099, 0.6704], ["O", 0.6793, 0.6187, 0.4805], ["Sc", 0.5168, 0.2811, 0.8881], ["O", 0.6236, 0.0897, 0.9664], ["Sc", 0.0739, 0.8018, 0.6732], ["O", 0.4277, 0.5528, 0.7823], ["O", 0.0468, 0.2979, 0.5945], ["O", 0.1423, 0.5295, 0.5652], ["O", 0.6619, 0.3872, 0.5193], ["O", 0.8309, 0.6954, 0.6321], ["O", 0.2617, 0.3386, 0.507], ["Sc", 0.2308, 0.0936, 0.8167], ["Sc", 0.8125, 0.4915, 0.8077], ["O", 0.9714, 0.9134, 0.647], ["O", 0.503, 0.2685, 0.5536], ["Sc", 0.9999, 0.9179, 0.582], ["O", 0.8252, 0.0123, 0.8702], ["Sc", 0.8378, 0.1405, 0.6312], ["Sc", 0.995, 0.0471, 0.8499], ["O", 0.9471, 0.1927, 0.8225], ["Sc", 0.7518, 0.4034, 0.6192], ["O", 0.0151, 0.6667, 0.6991], ["O", 0.4567, 0.1978, 0.6945], ["O", 0.9748, 0.5318, 0.812], ["O", 0.1433, 0.1362, 0.9653], ["Sc", 0.4328, 0.5257, 0.6323], ["O", 0.6015, 0.3524, 0.9349], ["O", 0.1192, 0.8829, 0.7244], ["Sc", 0.4503, 0.7377, 0.5394], ["O", 0.5146, 0.6553, 0.6667], ["O", 0.1981, 0.2683, 0.8157], ["Sc", 0.2841, 0.4133, 0.8039], ["Sc", 0.6511, 0.6373, 0.6228], ["Sc", 0.2865, 0.172, 0.7184], ["O", 0.8314, 0.9014, 0.5795], ["Sc", 0.1237, 0.1408, 0.6169], ["O", 0.6346, 0.8148, 0.6294], ["O", 0.3281, 0.3307, 0.7463], ["O", 0.1411, 0.4402, 0.7624], ["O", 0.8096, 0.2908, 0.6656], ["Sc", 0.5301, 0.6646, 0.8083], ["O", 0.9922, 0.158, 0.662], ["O", 0.9378, 0.6089, 0.5211], ["O", 0.093, 0.0071, 0.7997], ["O", 0.8345, 0.5743, 0.7447], ["O", 0.6079, 0.0733, 0.5009], ["O", 0.9034, 0.7461, 0.9561], ["O", 0.7383, 0.8145, 0.7036], ["Sc", 0.9471, 0.222, 0.5454], ["Sc", 0.2735, 0.5084, 0.5231], ["O", 0.9781, 0.8702, 0.8469], ["O", 0.3877, 0.815, 0.7198], ["O", 0.416, 0.47, 0.6924], ["O", 0.468, 0.6979, 0.8712], ["Sc", 0.7576, 0.9741, 0.7409], ["O", 0.8171, 0.955, 0.948], ["O", 0.3855, 0.8822, 0.579], ["O", 0.4279, 0.1836, 0.9285], ["Sc", 0.9164, 0.6084, 0.5863], ["O", 0.3149, 0.5129, 0.9386], ["Sc", 0.4875, 0.002, 0.9378], ["O", 0.3236, 0.8382, 0.8013], ["Sc", 0.7593, 0.0927, 0.9179], ["O", 0.6388, 0.347, 0.7448], ["Sc", 0.0865, 0.7006, 0.5262], ["O", 0.0468, 0.7315, 0.5889], ["O", 0.8393, 0.8949, 0.4863], ["O", 0.2238, 0.7924, 0.6447], ["O", 0.7552, 0.5472, 0.5753], ["O", 0.8917, 0.388, 0.49], ["O", 0.7788, 0.383, 0.8525], ["O", 0.332, 0.0733, 0.5182], ["O", 0.0819, 0.7197, 0.7836], ["O", 0.2531, 0.6216, 0.7268], ["O", 0.1618, 0.6078, 0.4798], ["O", 0.9618, 0.44, 0.7062], ["Sc", 0.299, 0.939, 0.6359], ["Sc", 0.799, 0.8656, 0.6427], ["Sc", 0.2595, 0.1101, 0.9132], ["Sc", 0.05, 0.2878, 0.7824], ["O", 0.6215, 0.6465, 0.9635], ["O", 0.7398, 0.0391, 0.6685], ["Sc", 0.3604, 0.5408, 0.8834], ["O", 0.3344, 0.0678, 0.7634], ["O", 0.2582, 0.5378, 0.6404], ["O", 0.5799, 0.4416, 0.6143], ["Sc", 0.438, 0.9291, 0.7624], ["Sc", 0.9574, 0.5968, 0.9383], ["Sc", 0.26, 0.9301, 0.5382], ["Sc", 0.198, 0.3923, 0.6042], ["Sc", 0.207, 0.6631, 0.6032], ["O", 0.4717, 0.9666, 0.65], ["O", 0.9252, 0.481, 0.6264], ["Sc", 0.7761, 0.5095, 0.5139], ["O", 0.922, 0.9909, 0.739], ["O", 0.3471, 0.0361, 0.8606], ["O", 0.8556, 0.3414, 0.7744], ["Sc", 0.5672, 0.0792, 0.6783], ["O", 0.2593, 0.228, 0.5967], ["O", 0.085, 0.8781, 0.5215], ["O", 0.4143, 0.3933, 0.8578], ["Sc", 0.7004, 0.9308, 0.8341], ["Sc", 0.5253, 0.4415, 0.554], ["O", 0.5087, 0.8447, 0.9578], ["Sc", 0.5948, 0.7611, 0.9119], ["O", 0.6712, 0.2028, 0.8772], ["Sc", 0.0225, 0.563, 0.7514], ["Sc", 0.7647, 0.349, 0.9116], ["O", 0.8108, 0.1556, 0.5133], ["O", 0.1783, 0.9852, 0.5916]]}, "definitions": "The barrier for holes is the channel's valence edge less the insulator's, and that for electrons is the insulator's conduction edge less the channel's. By our own rule, the glass's valence edge passes over one filled level for every 20 anions, which in oxides usually puts it 0.2 to 0.7 eV under the highest, and with nitrogen can put it further. Its conduction edge passes over up to as many empty levels that are spread over fewer than ten atoms.", "run_times": ["r²SCAN and HSE06 on the channel's crystal in our DFT code (8 atoms): 28 s on 16 vCPUs (AMD EPYC).", "melt, quench and vibrations of the glass with PET-MAD, 6 runs (105 atoms): 959 to 2,937 s each on 4 vCPUs (AMD EPYC, Intel Xeon).", "r²SCAN relaxation of the glass in our DFT code, 6 runs (105 atoms): 75 to 466 s each on 16 vCPUs (AMD EPYC, Intel Xeon).", "levels of the glass in our DFT code, once with HSE06 and twice with dielectric-dependent PBE0, 6 runs (105 atoms): 253 to 497 s each on 16 vCPUs (AMD EPYC).", "melt and quench of the insulator on the channel with PET-MAD, 10 runs (245 atoms): 768 to 1,720 s each on 16 vCPUs (AMD EPYC, Intel Xeon).", "r²SCAN relaxation of the stack in our DFT code, 10 runs (245 atoms): 176 to 704 s each on 16 vCPUs (AMD EPYC, Intel Xeon)."]}